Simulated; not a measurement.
{"property": "core-level binding energies and their shifts (XPS)", "surface": "α-cristobalite SiO₂(101) with 4.9 single silanols per nm²", "species": "What this step leaves on the surface.", "step": "β-hydride elimination, on α-cristobalite SiO₂(101) with 4.9 single silanols per nm²: first Zr(NMe₂)₄ binds at O–H and loses NMe₂ as HNMe₂; and in this step the grafted group's NMe₂ gives a hydrogen to the central atom and leaves", "equation": "O–Zr(NMe₂)₃* → O–ZrH(NMe₂)₂* + MeN=CH₂", "notation": "A star marks what is bound to the surface. The atoms before a grafted atom count the surface's hydrogens that its ligands have taken, and it may be bonded to more. NMe₂ is dimethylamido.", "molecules": ["Zr(NMe₂)₄, tetrakis(dimethylamido)zirconium (TDMAZ)"], "structure_from": "r²SCAN+rVV10 in our DFT code relaxed it, after a search with a learned potential. Nothing here shows that the step occurs, and the product may have lower forms.", "series": ["Core levels after a step on several surfaces: first Zr(NMe₂)₄ binds at X–H and loses NMe₂ as HNMe₂; and in this step the grafted group's NMe₂ gives a hydrogen to the central atom and leaves, changing the surface", "Core levels after a step on α-cristobalite SiO₂(101) with 4.9 single silanols per nm²: first M(NMe₂)₄ binds at O–H and loses NMe₂ as HNMe₂; and in this step the grafted group's NMe₂ gives a hydrogen to the central atom and leaves, changing the central atom M", "Core levels after a step on α-cristobalite SiO₂(101) with 4.9 single silanols per nm²: first ZrL₄ binds at O–H and loses L as HL; and in this step the grafted group's L gives a hydrogen to the central atom and leaves, changing the ligand L", "Core levels after a step on α-cristobalite SiO₂(101) with 4.9 single silanols per nm²: first a precursor of Zr binds at O–H and loses NMe₂ as HNMe₂; and in this step the grafted group's NMe₂ gives a hydrogen to the central atom and leaves, changing the rest of the precursor"], "slab": "The slab was cut from the bulk crystal, with two sheets of tetrahedra. Its lowest layers are held at the bulk's places, and their cut bonds are capped with H. Its top was annealed with the learned potential PET-MAD-S 1.6, and r²SCAN+rVV10 then chose among several forms. Here its cell has 64 O, 32 Si, 28 H, Zr, 4 C and 2 N in all, on 1.63 nm², which makes 0.61 of the added species per nm².", "definition": "A binding energy is the energy that takes one electron out of that atom's core shell, with the other electrons relaxed and the nuclei held, as in the main line of an X-ray photoelectron spectrum (XPS). It counts from the clean face's vacuum level, with the substrate's own lines held where they are on the clean face, as spectra are aligned in practice. A measured spectrum counts from the sample's Fermi level, and so lies several eV lower, so it's the distances between the lines here, the substrate's included, that compare with one. A shift is this line less the other, so that a positive one is a higher binding energy. Its initial-state part is the change in the depth of the shell's Kohn–Sham level without a hole, and its final-state part is the rest, which is negative where the hole is better screened. Satellites, multiplets and vibrations are left out.", "method": "Plane-wave PAW DFT in VASP 6.6.1, in r²SCAN, HSE06 and PBEsol, all on that one structure, with a cutoff of 450 eV, real-space projectors, Gaussian smearing of 0.05 eV, the Γ point, and the Coulomb kernel cut off across the vacuum. The PAW files are O, Si_GW, H, Zr_sv, C and N_GW. Each energy is the difference of two self-consistent total energies, with and without the hole (ΔSCF). The hole is spherical and has no spin, and the rest of the core is frozen. The runs have no spin. The electron leaves the slab. Our own classical correction turns the thin slab, with a hole in every cell, into a thick solid with one hole. It treats the hole as a charge in a layered dielectric (after Komsa and Pasquarello, Phys. Rev. Lett. 110, 095505, 2013), whose permittivity is the slab's own answer to a field in r²SCAN. With a hole the bands' fillings are held, with few or no empty bands, so VASP's warnings of too few bands and of their order are expected. The energy is minimised until a step gains under 3 meV, or for at most 16 steps (twice, if those still gain over 30), in PBEsol from the ground state's orbitals, and then in each other functional from the last one's. That aims at the state which grows out of the ground state, though where the hole pulls an empty level down, electrons can drift into it. Charges are Bader's, from critic2, and count the hole's own. They're only a rough guide to a shift, since a hole makes its atom's basin swell, and the border between two atoms of one element moves easily. So a species' gain of Bader electrons overstates what the hole draws from the slab, most of all where its atom is bonded to the surface. A bond here is a distance within about 0.4 Å of the sum of two covalent radii.", "scale": "The calculation gives only differences, so each functional is made to match one measured line of each element, which no shift depends on: Zr 3d5/2 at 178.8 eV from the Fermi level in zirconium (as given by the X-Ray Data Booklet), with HSE06 made to match r²SCAN on ZrCl4 gas instead; N 1s at 405.52 eV in NH3 gas (as given by Jana and Herbert, 2023); C 1s at 290.84 eV in CH4 gas (as given by Wang and Chong, 2025); O 1s at 539.9 eV in H2O gas (as given by Ozaki et al., 2016); Si 2p3/2 at 107.1 eV in SiH4 gas (our estimate from the 107.3 eV that Ozaki et al., 2016 give for Si 2p, which we take for the doublet's centre). ", "known_errors": "Our lab check was on OH, water and small molecules on oxides, half of them on TiO₂. r²SCAN missed 14 measured shifts between two lines of one element in one sample by 0.30 eV on average, or 11% of their mean size (HSE06 by 0.31 eV and PBEsol by 0.29 eV), and by 1.1 at most, and had the right sign in 14 of the 14 of 0.2 eV or more. It missed 4 distances between lines of unlike elements by 0.34 eV on average, or 0.16% (HSE06 by 0.26 eV and PBEsol by 0.53 eV), and by 0.5 at most. That met our own marks. It had no case like this one, with such a species on this sort of substrate, so these values' errors may be larger. A transition metal's own line in a compound is less sure: r²SCAN missed 6 measured shifts of Ti, Cr, Fe and Co between gases by 0.45 eV on average, or 18% (HSE06 by 0.30 eV). The scale of Zr is set in a metallic crystal, and carries over to other materials less well. On such scales r²SCAN's binding energies of gases were off from measurements by -0.1 to +0.1 eV for Sn, -1.2 to -0.3 eV for Ti, -1.1 to -0.3 eV for Cr, +0.3 to +0.4 eV for Fe and +0.2 to +0.9 eV for Co (at most 0.3%), and no other element was tested. A distance between such a line and another element's has that error too, and shifts between like compounds should be surer. On the molecules by which we chose the PAW files, r²SCAN's shifts differed on average from those of all-electron PySCF, whose whole core relaxes, by 0.05 eV for Zr (2%; 4 molecules; 0.05 eV in the final-state part alone), 0.04 eV for N (1%; 8 molecules; 0.02 eV in the final-state part alone), 0.05 eV for C (1%; 10 molecules; 0.03 eV in the final-state part alone), 0.03 eV for O (2%; 8 molecules; 0.05 eV in the final-state part alone) and 0.18 eV for Si (7%; 6 molecules; 0.11 eV in the final-state part alone). In tests on a few insulators and semiconductors, a line moved by 0.03 eV on average and 0.16 at most with the holes twice as far apart, at the same coverage (21 holes, in PBEsol); by 0.03 eV on average and 0.10 at most with a thicker slab (9 holes, in PBEsol); by 0.01 eV on average and 0.08 at most with a finer k-mesh (15 holes, in PBEsol); by 0.03 eV on average and 0.13 at most with a cutoff of 600 eV and exact projectors (9 holes, in r²SCAN). Between our thin slabs of one compound, the distance of the substrate's own lines from each other varies by up to about 0.4 eV (0.7 in SrTiO₃). No shift of a surface species from a free molecule was checked against measurements, and such a one also has the error of the face's vacuum level. The lines are for this coverage, and include the field of the species in the other cells. In three PBEsol tests outside metals, a quarter of the coverage moved a line by 0.14 to 0.37 eV, or 14 to 27% of the species' change to the vacuum level. A line also depends on its structure: bonds 0.02 Å shorter moved one molecule's Hf 4f by 0.22 eV.", "substrate": {"about": "Its own lines are of a hole on one atom near the clean slab's middle, which is only 4 Å under its outermost atoms, moved by their initial-state shifts to the mean of that element's atoms there.", "binding_energy_eV": {"Si 2p3/2": {"r²SCAN": 108.64, "HSE06": 108.69, "PBEsol": 108.4}, "O 1s": {"r²SCAN": 537.97, "HSE06": 537.95, "PBEsol": 537.94}}, "electronic_permittivity_in_the_slab's_middle_in_r²SCAN": 2.2, "change_of_the_vacuum_level_from_the_clean_face's_in_r²SCAN_eV": -0.44}, "lines": [{"line": "Zr 3d5/2", "atom": "Zr1", "which_is": "Zr in C4H13N2Zr, bonded to H and 2 N, and to 2 O of the surface", "atoms_like_it_with_itself": 1, "bond_lengths_ang": {"H": [1.92], "N": [2.03, 2.03], "surface O": [1.99, 2.52]}, "height_over_the_clean_face's_outermost_heavy_atom_ang": 1.3, "binding_energy_eV": {"r²SCAN": 186.14, "HSE06": 186.11, "PBEsol": 185.84}, "shifts": [{"from": "free Zr(NMe2)4's Zr bonded to 4 N", "eV": {"r²SCAN": 0.92, "HSE06": 0.89, "PBEsol": 0.91}, "initial-state_part_in_r²SCAN_eV": 1.29, "final-state_part_in_r²SCAN_eV": -0.37}], "in_r²SCAN": {"bader_charge_without_and_with_the_hole_e": [2.35, 2.27], "species'_gain_of_bader_electrons_with_the_hole": 0.24, "correction_for_the_hole's_images_already_included_eV": 2.28}}, {"line": "N 1s", "atom": "N2", "which_is": "N in C4H13N2Zr, bonded to 2 C and Zr", "atoms_like_it_with_itself": 2, "bond_lengths_ang": {"C": [1.45, 1.45], "Zr": [2.03]}, "height_over_the_clean_face's_outermost_heavy_atom_ang": 2.6, "binding_energy_eV": {"r²SCAN": 403.02, "HSE06": 403.04, "PBEsol": 403.22}, "shifts": [{"from": "free Zr(NMe2)4's N bonded to 2 C and Zr", "eV": {"r²SCAN": 0.18, "HSE06": 0.16, "PBEsol": 0.2}, "initial-state_part_in_r²SCAN_eV": 0.73, "final-state_part_in_r²SCAN_eV": -0.55}], "in_r²SCAN": {"bader_charge_without_and_with_the_hole_e": [-1.28, -1.2], "species'_gain_of_bader_electrons_with_the_hole": 0.13, "range_of_the_like_atoms'_initial-state_shifts_from_this_one_eV": [0.0, 0.18], "correction_for_the_hole's_images_already_included_eV": 2.31}}, {"line": "C 1s", "atom": "C3", "which_is": "C in C4H13N2Zr, bonded to 3 H and N", "atoms_like_it_with_itself": 3, "bond_lengths_ang": {"H": [1.09, 1.1, 1.1], "N": [1.45]}, "height_over_the_clean_face's_outermost_heavy_atom_ang": 4.0, "binding_energy_eV": {"r²SCAN": 290.88, "HSE06": 290.88, "PBEsol": 290.87}, "shifts": [{"from": "free Zr(NMe2)4's C bonded to 3 H and N (the mean of 8 such atoms, at 290.89 eV in r²SCAN, which lie from 290.81 to 290.98)", "eV": {"r²SCAN": -0.01, "HSE06": -0.04, "PBEsol": 0.01}, "initial-state_part_in_r²SCAN_eV": 0.42, "final-state_part_in_r²SCAN_eV": -0.43}], "in_r²SCAN": {"bader_charge_without_and_with_the_hole_e": [0.38, -0.72], "species'_gain_of_bader_electrons_with_the_hole": 0.1, "range_of_the_like_atoms'_initial-state_shifts_from_this_one_eV": [-0.04, 0.23], "correction_for_the_hole's_images_already_included_eV": 2.41}}, {"line": "C 1s", "atom": "C4", "which_is": "C in C4H13N2Zr, bonded to 3 H and N", "atoms_like_it_with_itself": 1, "bond_lengths_ang": {"H": [1.1, 1.1, 1.11], "N": [1.44]}, "height_over_the_clean_face's_outermost_heavy_atom_ang": 3.3, "binding_energy_eV": {"r²SCAN": 291.44, "HSE06": 291.46, "PBEsol": 291.41}, "shifts": [{"from": "free Zr(NMe2)4's C bonded to 3 H and N (the mean of 8 such atoms, at 290.89 eV in r²SCAN, which lie from 290.81 to 290.98)", "eV": {"r²SCAN": 0.55, "HSE06": 0.54, "PBEsol": 0.54}, "initial-state_part_in_r²SCAN_eV": 1.07, "final-state_part_in_r²SCAN_eV": -0.52}], "in_r²SCAN": {"bader_charge_without_and_with_the_hole_e": [0.33, -0.78], "species'_gain_of_bader_electrons_with_the_hole": 0.11, "correction_for_the_hole's_images_already_included_eV": 2.36}}, {"line": "O 1s", "atom": "O5", "which_is": "surface O bonded to H and Si, and to Zr of the species", "atoms_like_it_with_itself": 1, "bond_lengths_ang": {"H": [0.96], "Si": [1.65], "species Zr": [2.52]}, "height_over_the_clean_face's_outermost_heavy_atom_ang": 0.0, "binding_energy_eV": {"r²SCAN": 539.06, "HSE06": 539.07, "PBEsol": 538.96}, "shifts": [{"from": "the substrate's own line", "eV": {"r²SCAN": 1.09, "HSE06": 1.12, "PBEsol": 1.02}, "initial-state_part_in_r²SCAN_eV": 0.89, "final-state_part_in_r²SCAN_eV": 0.2}], "in_r²SCAN": {"bader_charge_without_and_with_the_hole_e": [-1.54, -0.93], "correction_for_the_hole's_images_already_included_eV": 2.12}}, {"line": "O 1s", "atom": "O6", "which_is": "surface O bonded to Si, and to Zr of the species", "atoms_like_it_with_itself": 1, "bond_lengths_ang": {"Si": [1.59], "species Zr": [1.99]}, "height_over_the_clean_face's_outermost_heavy_atom_ang": -0.3, "binding_energy_eV": {"r²SCAN": 536.4, "HSE06": 536.39, "PBEsol": 536.44}, "shifts": [{"from": "the substrate's own line", "eV": {"r²SCAN": -1.57, "HSE06": -1.57, "PBEsol": -1.5}, "initial-state_part_in_r²SCAN_eV": -0.86, "final-state_part_in_r²SCAN_eV": -0.71}], "in_r²SCAN": {"bader_charge_without_and_with_the_hole_e": [-1.49, -0.85], "correction_for_the_hole's_images_already_included_eV": 2.12}}], "agreement_of_the_functionals": {"shifts_whose_sign_they_agree_on": 5, "shifts_whose_sign_they_disagree_on": 0, "other_shifts_within_0.1_eV_of_zero_in_one_or_more": 1, "their_mean_span": "0.05 eV, or 7% of the shifts' mean size"}, "clean_face's_top_atoms'_binding_energies_in_r²SCAN_eV": ["O bonded to H and Si, 0.3 Å deep: 538.52", "O bonded to 2 Si, 1.3 Å deep: 538.13", "O bonded to 2 Si, 1.9 Å deep: 538.04", "O bonded to 2 Si, 2.9 Å deep: 537.98"], "structure": {"about": "In Å, with z along the outward normal. The atoms with lines are numbered, and the rest of the species and the slab's nearest atoms follow.", "cell_ang": [[12.857, 0.0, 0.0], [-2.052, 12.692, 0.0], [0.0, 0.0, 23.0]], "atoms": ["Zr1 0.00 0.00 0.00", "N2 -1.60 0.16 1.25", "C3 -1.71 -0.18 2.65", "C4 1.92 -0.28 1.96", "O5 2.15 -0.02 -1.30", "O6 -0.98 -0.52 -1.65", "N 1.15 -1.20 1.16", "C 1.35 -2.59 1.48", "H 3.01 -0.37 1.81", "H 1.67 0.77 1.69", "H 1.72 -0.38 3.04", "H 0.76 -3.22 0.81", "H 1.06 -2.81 2.51", "H 2.40 -2.89 1.36", "H 0.33 1.89 -0.05", "C -2.84 0.70 0.73", "H -2.76 0.89 -0.34", "H -3.67 -0.01 0.88", "H -3.11 1.64 1.22", "H -0.79 -0.63 3.01", "H -1.93 0.70 3.26", "H -2.53 -0.90 2.82", "H 2.60 -0.83 -1.03", "H -0.78 2.71 -0.75", "Si -1.25 -1.08 -3.12", "Si 2.53 0.64 -2.76", "H -3.81 2.75 -1.30", "O -1.50 3.15 -1.26", "O 1.22 1.49 -3.13", "O -0.41 -2.44 -3.33", "O -0.76 0.04 -4.21", "O 2.77 -0.53 -3.85", "O 3.83 1.60 -2.65", "O -2.80 -1.48 -3.41", "O -4.72 2.76 -1.63", "H 3.59 -3.59 -1.31", "O 2.68 -3.57 -1.64", "O -4.13 0.72 -3.23", "Si 0.02 1.45 -4.22", "Si -1.18 3.80 -2.70"]}, "run_times": ["the ground state of a slab in VASP, in PBEsol and then r²SCAN and then HSE06, with its answer to a field (131 atoms): 1,177 s on 16 vCPUs (Intel Xeon).", "a core hole of a slab in VASP, in PBEsol and then r²SCAN and then HSE06, 6 runs (131 atoms): 628 to 1,299 s each on 16 vCPUs (AMD EPYC, Intel Xeon)."]}